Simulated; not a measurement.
{"formula": "Ca7Ge6", "space_group": "Pnma", "property": "relaxed structure and formation energy", "method": {"name": "r²SCAN", "program": "dft", "known_error": "On alloys and other crystals with few anions or none in our tests, it missed measured formation enthalpies by 0.05 eV per atom and volumes by 1.5% on average. Its competing phases and elements may have used any of our builds. Put on one zero, their energies agreed within 0.13 meV per atom in nine of ten, but about one magnetic run in fifty ended in another state."}, "notes": ["A learned potential took the relaxation's first steps, and DFT finished it. No distortion of lower symmetry was looked for, except any that an order of spins or orbitals brings, so the crystal may be unstable against one.", "The hull is built from a list of measured and predicted phases of these elements, in the same method. Most of those were relaxed by a learned potential and then loosely by DFT, which in a few left the potential's cell as it was.", "The states at the Fermi level are averaged over about 0.1 eV.", "A label such as Ca1 counts that element's sites, in the structure's order.", "The formation energy is relative to fcc Ca and diamond Ge.", "Our list of phases has no other structure of this formula, so none was compared."], "caution": "Some of these results are doubtful; see the notes after them.", "values": {"formation_energy_eV_per_atom": -0.734, "energy_above_hull_meV_per_atom": 14, "cohesive_energy_eV_per_atom": 3.65, "band_gap_eV": 0.0, "states_at_fermi_level_per_eV_per_atom": 0.42, "unenhanced_sommerfeld_coefficient_mJ_per_K2_per_mol_of_atoms": 1.0, "density_g_per_cm3": 3.57, "volume_Å3_per_atom": 25.61, "magnetic_order": "ferromagnetic", "kind_of_order_is_decided_in_this_method": false, "net_moment_μB_per_formula_unit": 0.51, "dimensions_of_bonding": 3, "is_polar": false, "nearest_neighbours_Å": {"Ge–Ge": 2.51, "Ca–Ge": 2.94}, "neighbours": {"Ca1": "6 Ge (3 at 2.94 to 3.02 and 3 at 3.42 to 3.46 Å) and 8 Ca at 3.51 to 3.66 Å", "Ca2": "6 Ge at 2.97 to 3.15 Å and 3 Ca (1 at 3.51, 1 at 3.58 and 1 at 3.68 Å)", "Ca3": "7 Ge at 3.15 to 3.51 Å and 7 Ca at 3.61 to 4.05 Å", "Ca4": "7 Ge at 3.05 to 3.36 Å and 7 Ca at 3.68 to 4.05 Å", "Ge1, Ge2 and Ge4": "1 Ge at 2.51 to 2.55 Å and 8 Ca at 2.94 to 3.46 Å", "Ge3": "2 Ge at 2.51 and 2.55 Å (109° apart) and 7 Ca at 3.00 to 3.51 Å"}, "lowest_mixture_of_other_formulas": [{"formula": "CaGe", "space_group": "Cmcm", "share_of_atoms": 0.769, "formation_energy_eV_per_atom": -0.757, "structure_is_from": "the Materials Project"}, {"formula": "Ca2Ge", "space_group": "Pnma", "share_of_atoms": 0.231, "formation_energy_eV_per_atom": -0.723, "structure_is_from": "the Materials Project"}], "energy_above_that_mixture_meV_per_atom": 14}, "measured": ["Measured at an unlisted temperature: a = 7.375 Å, b = 22.362 Å and c = 8.120 Å (Palenzona et al., Journal of Alloys and Compounds 345, 144, 2002; COD 1532014). The relaxed volume is 0.6% smaller. In the measured cell, the relaxed fractional coordinates put every atom within 0.04 Å of its measured place.", "Measured: volume 25.75 Å³/atom (diffraction)."], "structure": {"cell": {"a": 7.386, "b": 22.338, "c": 8.07}, "sites": [["Ca", "4c", 0.186, 0.25, 0.0173], ["Ca", "8d", 0.0175, 0.1627, 0.6786], ["Ca", "8d", 0.1453, 0.6437, 0.8169], ["Ca", "8d", 0.1651, 0.5183, 0.1788], ["Ge", "4c", 0.078, 0.25, 0.3769], ["Ge", "4c", 0.3102, 0.25, 0.6039], ["Ge", "8d", 0.0036, 0.5544, 0.5402], ["Ge", "8d", 0.1851, 0.0976, 0.9722]], "relaxed_in": "r²SCAN", "before_relaxation": {"source": "a measured one from the Crystallography Open Database", "space_group": "Pnma", "cell": {"a": 7.375, "b": 22.362, "c": 8.12}, "sites": [["Ca", "4c", 0.1838, 0.25, 0.0181], ["Ca", "8d", 0.0165, 0.1632, 0.6787], ["Ca", "8d", 0.149, 0.6427, 0.8176], ["Ca", "8d", 0.1634, 0.5189, 0.1772], ["Ge", "4c", 0.0745, 0.25, 0.3764], ["Ge", "4c", 0.3093, 0.25, 0.6033], ["Ge", "8d", 0.0026, 0.5545, 0.5409], ["Ge", "8d", 0.1835, 0.0976, 0.9714]]}}, "notes_on_the_results": {"notes": ["The relaxed crystal is itself among the listed phases, one from the Materials Project, and the Materials Project or the COD lists a sample in its space group.", "The magnetic order is undecided, since a rougher run with opposed spins, which are slight within the atomic spheres, ended near or below parallel spins and wasn't followed up. DFT often gives a metal weak moments that the real one lacks, so this one's may not be real."]}, "run_times": {"relaxation_and_ground_state": ["The learned potential PET-MAD, first guess at the structure, which DFT may not use (52 atoms): 17 s on 4 vCPUs (AMD EPYC).", "r²SCAN single point, 14 runs: from 22 s (52 atoms, 9 k-points, spin-polarised) to 2.1 min (52 atoms, 32 k-points, spin-polarised, light settings) on 16 vCPUs (AMD EPYC), summing to 16 min.", "r²SCAN relaxation, 2 runs (52 atoms, 32 k-points, 5 steps): 59 s and 1.9 min (spin-polarised) on 16 vCPUs (AMD EPYC).", "r²SCAN single point with band energies (52 atoms, 72 k-points, bands at 58 k-points, spin-polarised): 4.2 min on 16 vCPUs (AMD EPYC).", "Together these used 6.1 vCPU-hours."]}}